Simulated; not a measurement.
{"formula": "Pd3Pt4Sn", "space_group": "Pmma", "property": "relaxed structure and formation energy", "method": {"name": "r²SCAN", "program": "our DFT code", "known_error": "On alloys and other crystals with few anions or none in our tests, it missed measured formation enthalpies by 0.05 eV per atom and volumes by 1.5% on average. Its competing phases and elements may have used any of our builds. Put on one zero, their energies agreed within 0.13 meV per atom in nine of ten, but about one magnetic run in fifty ended in another state."}, "notes": ["A learned potential took the relaxation's first steps, and DFT finished it. No distortion of lower symmetry was looked for, except any that an order of spins or orbitals brings, so the crystal may be unstable against one.", "The values with spin–orbit coupling rest on a further run, with no atom moved. All the others leave it out. In our tests on six compounds, our DFT code and VASP differed by 0.01 eV per atom on average in the coupling's effect on the formation energy.", "The hull is built from a list of measured and predicted phases of these elements, in the same method. Most of those were relaxed by a learned potential and then loosely by DFT, which in a few left the potential's cell as it was.", "In our tests the cohesive energies of 22 transition metals missed by 0.4 eV per atom on average, and a compound carries its elements' errors in proportion.", "The states at the Fermi level are averaged over about 0.1 eV.", "A label such as Pd1 counts that element's sites, in the structure's order.", "The formation energy is relative to fcc Pd (ferromagnetic in r²SCAN, unlike the real metal; the moments lower that metal by about 10 meV per Pd atom), fcc Pt and grey Sn.", "Our list of phases has no other structure of this formula, so none was compared.", "r²SCAN puts grey tin, the reference for Sn, about 0.1 eV per atom too far below white tin, the metal (against the real difference in Mehl et al., arXiv:2010.07168). So a metal's formation energy can be about 0.1 eV too high for each Sn atom, as our fit to measured intermetallics also finds, with a wide scatter. That changes its energy above the hull only where elemental Sn is a competing phase."], "values": {"formation_energy_eV_per_atom": -0.216, "energy_above_hull_meV_per_atom": 41, "cohesive_energy_eV_per_atom": 5.0, "band_gap_eV": 0.0, "states_at_fermi_level_per_eV_per_atom": 0.89, "unenhanced_sommerfeld_coefficient_mJ_per_K2_per_mol_of_atoms": 2.1, "density_g_per_cm3": 16.17, "volume_Å3_per_atom": 15.63, "magnetic_order": "none", "formation_energy_with_spin_orbit_eV_per_atom": -0.202, "band_gap_with_spin_orbit_eV": 0.0, "states_at_fermi_level_with_spin_orbit_per_eV_per_atom": 0.89, "dimensions_of_bonding": 3, "is_polar": false, "nearest_neighbours_Å": {"Pt–Pt": 2.71, "Pd–Pt": 2.77, "Pd–Pd": 2.78, "Pd–Sn": 2.79}, "neighbours": {"Pd1": "2 Pd at 2.78 Å, 2 Sn at 2.79 Å and 8 Pt (4 at 2.80 and 4 at 2.82 Å) [cuboctahedron]", "Pd2": "8 Pt (2 at 2.77, 2 at 2.80 and 4 at 2.83 Å) and 4 Pd (2 at 2.78 and 2 at 2.79 Å) [anticuboctahedron]", "Pd3": "2 Pd at 2.79 Å, 8 Pt (2 at 2.79, 4 at 2.83 and 2 at 2.86 Å) and 2 Sn at 2.80 Å [anticuboctahedron]", "Pt1": "4 Pt (3 at 2.77 and 1 at 2.81 Å), 6 Pd (2 at 2.80 and 4 at 2.83 Å) and 2 Sn at 2.81 Å [cuboctahedron]", "Pt2": "4 Pt (1 at 2.71, 2 at 2.77 and 1 at 2.86 Å), 6 Pd at 2.77 to 2.86 Å and 2 Sn at 2.86 Å [anticuboctahedron]", "Sn": "4 Pd (2 at 2.79 and 2 at 2.80 Å) and 8 Pt (4 at 2.81 and 4 at 2.86 Å) [cuboctahedron]"}, "lowest_mixture_of_other_formulas": [{"formula": "Pd4Pt4Sn", "space_group": "I4/mmm", "share_of_atoms": 0.562, "formation_energy_eV_per_atom": -0.242, "structure_is_from": "Alexandria"}, {"formula": "Pd2Pt6Sn", "space_group": "P4_2/mnm", "share_of_atoms": 0.338, "formation_energy_eV_per_atom": -0.215, "structure_is_from": "Alexandria"}, {"formula": "Pd2PtSn", "space_group": "P4/mmm", "share_of_atoms": 0.1, "formation_energy_eV_per_atom": -0.481, "structure_is_from": "Alexandria"}], "energy_above_that_mixture_meV_per_atom": 41}, "structure": {"cell": {"a": 9.225, "b": 5.575, "c": 4.863}, "sites": [["Pd", "2a", 0, 0, 0], ["Pd", "2e", 0.25, 0, 0.3196], ["Pd", "2f", 0.25, 0.5, 0.3246], ["Pt", "4h", 0, 0.2483, 0.5], ["Pt", "4k", 0.25, 0.2434, 0.8166], ["Sn", "2b", 0, 0.5, 0]], "relaxed_in": "r²SCAN", "before_relaxation": {"source": "a calculated one from the Alexandria database", "space_group": "Pmma", "cell": {"a": 9.284, "b": 5.653, "c": 4.89}, "sites": [["Pd", "2a", 0, 0, 0], ["Pd", "2e", 0.25, 0, 0.3282], ["Pd", "2f", 0.25, 0.5, 0.3373], ["Pt", "4h", 0, 0.248, 0.5], ["Pt", "4k", 0.25, 0.2438, 0.826], ["Sn", "2b", 0, 0.5, 0]]}}, "notes_on_the_results": {"notes": ["No lower state came from starting with parallel or opposed spins."]}, "run_times": {"relaxation_and_ground_state": ["The learned potential PET-MAD, first guess at the structure, which DFT may not use (16 atoms): 15 s on 4 vCPUs (AMD EPYC).", "Our DFT code, r²SCAN single point, 2 runs (16 atoms): 31 s (144 k-points, light settings) and 33 s (36 k-points, spin-polarised) on 4 vCPUs (Intel Xeon).", "Our DFT code, r²SCAN single point, 18 runs: from 15 s to 73 s (both of those: 16 atoms, 144 k-points, spin-polarised, light settings) on 16 vCPUs (Intel Xeon), summing to 7.7 min.", "Our DFT code, r²SCAN relaxation (16 atoms, 150 k-points, 6 steps): 21 s on 16 vCPUs (Intel Xeon).", "Our DFT code, r²SCAN single point with band energies (16 atoms, 180 k-points, bands at 170 k-points): 35 s on 16 vCPUs (Intel Xeon).", "Our DFT code, r²SCAN single point with density of states (16 atoms, 72 k-points, 576-point k-mesh for the density of states): 35 s on 16 vCPUs (Intel Xeon).", "Our DFT code, r²SCAN+SOC single point with density of states (16 atoms, 72 k-points, 576-point k-mesh for the density of states): 1.7 min on 16 vCPUs (Intel Xeon).", "Together these used 3.0 vCPU-hours."]}}